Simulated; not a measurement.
{"formula": "ZnP2", "space_group": "P4_32_12", "property": "point defect", "of": {"defect": "Ge on P's site", "site": ["P", "8b", 0.1808, 0.6967, 0.441]}, "method": {"name": "HSE06 supercell at one k-point, with the atoms held where r²SCAN left them after a search in PBEsol, and corrected for its size", "program": "VASP 6.6.1, with our DFT code for the band gap and the permittivities, and pydefect 0.10.1 for the correction", "known_error": "Only two deep acceptors' levels were checked, which were 0.06 and 0.13 eV deeper than measured."}, "notes": ["Only the nearest neighbours are listed, so longer bonds may be left out.", "The remaining notes are on the crystal's structure and ground state.", "The gap in r²SCAN is typically 20 to 30% too narrow, by our tests."], "values": {"host_band_gap_eV": 2.15, "stable_charges": [1, 0, -1], "transition_levels": [{"charges": "+1/0", "above_valence_band_eV": 0.26, "below_conduction_band_eV": 1.89}, {"charges": "0/-1", "above_valence_band_eV": 0.83, "below_conduction_band_eV": 1.32}]}, "structure": {"cell": {"a": 5.059, "c": 18.432}, "sites": [["Zn", "8b", 0.1374, 0.3457, 0.1991], ["P", "8b", 0.0087, 0.0178, 0.374], ["P", "8b", 0.1808, 0.6967, 0.441]], "relaxed_in": "r²SCAN", "starting_structure": "a measured one from the Crystallography Open Database"}, "ground_state": {"method": "r²SCAN", "program": "our DFT code", "energy_above_hull_meV_per_atom": 0, "magnetic_order": "none"}, "notes_on_the_results": {"notes": ["Charges from +1 to −1 were calculated, in a supercell of 96 atoms whose images lie 10.1 Å apart. There, at one mean-value k-point, away from Γ, VASP relaxed seven defect structures with PBEsol, and then, with r²SCAN, the best at each charge that the defect held. A relaxation stops, often at its first step in the second functional, once it is predicted to gain under 4 meV more in the first or 8 meV in the second, and that gain is counted. One that runs out of steps may have up to 50 meV left. The size correction (after Kumagai and Oba) uses a static permittivity of 9.5 to 10.2 by axis. Of two sites it is on the one that is lowest at a charge of −1, by 0.07 eV in PBEsol. Its other charges were started only there, and on another site its levels may differ.", "VASP then ran HSE06 on three of the defect's structures and on the perfect cell, with the atoms held. Those are the states that were stable in r²SCAN or might become so, and the hybrid hasn't tested any other charge. The valence-band top is the perfect cell's highest level, moved by r²SCAN's step from its k-point to the true top, and the gap of 2.1 eV is HSE06's by our DFT code.", "As the Fermi level rises through the gap, the defect's charge goes from +1 to 0, then −1. (+1/0) lies 0.26 eV above the valence-band top and 1.89 eV below the conduction-band bottom. (0/−1) lies 0.83 eV above the valence-band top and 1.32 eV below the conduction-band bottom.", "Counting from the valence-band top, the study from r²SCAN's energies, in the same gap, has (+1/0) at 0.35 eV; (0/−1) at 0.87 eV.", "At a charge of −1, it has 2 P at 2.31 to 2.34 Å and 2 Zn at 2.37 to 2.41 Å, where P had 2 P at 2.17 to 2.22 Å and 2 Zn at 2.35 to 2.40 Å. At a charge of 0, with one unpaired electron and 39% of the atoms' spin on one Ge, it has 2 P at 2.32 Å and 2 Zn at 2.48 Å, where P had 2 P at 2.17 to 2.22 Å and 2 Zn at 2.35 to 2.40 Å. At a charge of +1, it has 2 P at 2.31 Å and 2 Zn at 2.48 to 2.65 Å, where P had 2 P at 2.17 to 2.22 Å and 2 Zn at 2.35 to 2.40 Å."]}, "run_times": {"this_property": ["Our DFT code, r²SCAN single point (24 atoms, 32 k-points): 16 s on 4 vCPUs (AMD EPYC).", "Our DFT code, HSE06 single point with band energies (24 atoms, 36 k-points, bands at 1 k-point): 2.8 min on 16 vCPUs (AMD EPYC).", "Our DFT code, r²SCAN single point with band energies (24 atoms, 36 k-points, bands at 4 k-points): 17 s on 4 vCPUs (AMD EPYC).", "Our DFT code, r²SCAN DFPT Γ-point phonons, permittivity and Born charges with their ground state (24 atoms, 32 k-points, further k-points of its own for the field's response): 2.4 min on 16 vCPUs (AMD EPYC).", "pydefect, finite-size charge corrections, 9 runs: 2 to 3 s each on 4 vCPUs, summing to 22 s.", "Its runs, timed or not, include those on the perfect crystal, and the semilocal search for the defect's structures."]}}